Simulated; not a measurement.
{"material": "amorphous La₀.₆Al₀.₄O₁.₅ on Ge", "family": "amorphous insulators on silicon, germanium and other cubic channels", "design": {"channel": "Ge", "host": "La", "guest": "Al", "share": 0.4, "nitrogen": 0}, "what": "one periodic stack of amorphous La₀.₆Al₀.₄O₁.₅ and Ge(001), with two interfaces", "formula": "Al20La30Ge88O91", "method": "A stack is periodic, with two abrupt interfaces on Ge(001), and has no native oxide, interlayer, hydrogen or fixed charge. The insulator has just enough extra anions to take the electrons of the faces' cut bonds. The insulator was melted and quenched between the faces by the learned potential PET-MAD, with every mass set to 25 u, under restraints that keep the channel whole, its back bonds free of anions, the anions apart and the film unpolarised. Then r²SCAN relaxed it for up to about eight steps at one k-point, with the channel's inner planes held, and lined up the two sides by the potentials at their atoms. The insulator's edges are medians over 6 cells of the glass alone, which PET-MAD quenched and r²SCAN relaxed. They are from PBE0 with 1/ε∞ of exact exchange, in one snapshot of PET-MAD's zero-point and 300 K vibrations. The channel's edges are HSE06's at r²SCAN's lattice, with the valence edge raised as spin–orbit coupling raises r²SCAN's. The code is our DFT code, but for the channel's lattice and spin–orbit shift and the glass's ε∞, which are VASP's.", "check_against_measurements": {"summary": "This method failed its check, against internal photoemission from one group on 12 channels and photoemission from seven groups on silicon. Between channels, a change in the insulator's conduction edge over the channel's valence edge was 0.68 eV off (root mean square), where 0.5 was allowed and predicting no change gives 0.70. A change of insulator was 0.69 eV off for electrons, against 0.64, and 0.87 for holes, against 0.92. Without silica, both were about twice as far off as predicting no change. Against internal photoemission, the conduction edges of insulators other than silica lay 0.5 eV too low on silicon, on average, and 0.5 eV too high on germanium. Barriers for holes were 0.7 eV too high on average, and Al₂O₃'s and HfO₂'s on silicon 0.9 to 2.3 eV too high. Nine of the alloy channels weren't compared, SiGe among them. The channel's gap, which the barrier for electrons subtracts, is unchecked, as are the density, the permittivity and the bonds.", "properties": {}}, "caveats": ["The potential feels no long-range field, and it sets where the ions near the interface end up, and so the interface's dipole. Melting eight pairs again in r²SCAN moved their mean barriers by up to 0.7 eV, and the standard errors leave that out.", "A stack has a gap if r²SCAN gives it over 0.3 eV at its one k-point. The others are averaged in, and the mean is unsound if they are the majority.", "By our own rule, a cell is partly crystallised if its cations' strongest Bragg peak is over half a perfect crystal's. Glassy ones have 0.15 to 0.4 of it, and some lie between.", "The hybrid's gaps of these glasses can miss those of real films by about 2 eV either way. Silica's is 9.9 eV against a measured 8.9 (Afanas'ev and Stesmans, 2000)."], "against_photoemission": "This very pair wasn't compared. In the check's Hf₂La₂O₇ on Ge, the insulator's conduction edge over the channel's valence edge is 0.71 eV above one group's measured value, and the barrier for holes is 0.65 eV below what follows from that group's gap of the insulator. This design may miss by another amount.", "this_stack": {"electron_barrier_ev": 2.958, "hole_barrier_ev": 2.391, "r2scan_gap_at_one_k_point_ev": 1.003}, "mean_of_all_stacks": {"electron_barrier_ev": 3.033, "hole_barrier_ev": 2.317, "percent_with_a_gap": 90.0}, "partly_crystallised": false, "strongest_bragg_peak_of_the_cations": 0.185, "mean_atom_of_the_channel_faces": {"bonds_to_insulator_anions": 2.0, "bonds_to_insulator_cations": 0.062, "bonds_along_the_face": 0.0, "share_with_under_four_bonds": 0.0}, "largest_force_left_ev_angstrom": 0.543, "quench_ps": 13.8, "structure_from_learned_potential": {"lattice_angstrom": [[11.361, 0.0, 0.0], [0.0, 11.361, 0.0], [0.0, 0.0, 32.446]], "sites_fractional": [["Ge", 0.9996, 0.9804, 0.4329], ["Ge", 0.2869, 0.2751, 0.4388], ["Ge", 0.9886, 0.4822, 0.4413], ["Ge", 0.2723, 0.7632, 0.4339], ["Ge", 0.4856, 0.9902, 0.4393], ["Ge", 0.7672, 0.2553, 0.4336], ["Ge", 0.4869, 0.4957, 0.4426], ["Ge", 0.7918, 0.7701, 0.4374], ["Ge", 0.1299, 0.3718, 0.3977], ["Ge", 0.3845, 0.1313, 0.3936], ["Ge", 0.1332, 0.8694, 0.3902], ["Ge", 0.3845, 0.6235, 0.3932], ["Ge", 0.6225, 0.3792, 0.3973], ["Ge", 0.8848, 0.1215, 0.3917], ["Ge", 0.6319, 0.8742, 0.3978], ["Ge", 0.8859, 0.6225, 0.3941], ["Ge", 0.0058, 0.2532, 0.3505], ["Ge", 0.2539, 0.0058, 0.3503], ["Ge", 0.0033, 0.7483, 0.3489], ["Ge", 0.2499, 0.5008, 0.3519], ["Ge", 0.5064, 0.2545, 0.3502], ["Ge", 0.7494, 0.0003, 0.3511], ["Ge", 0.5063, 0.7531, 0.3511], ["Ge", 0.7498, 0.5021, 0.3521], ["Ge", 0.125, 0.125, 0.3064], ["Ge", 0.375, 0.375, 0.3064], ["Ge", 0.125, 0.625, 0.3064], ["Ge", 0.375, 0.875, 0.3064], ["Ge", 0.625, 0.125, 0.3064], ["Ge", 0.875, 0.375, 0.3064], ["Ge", 0.625, 0.625, 0.3064], ["Ge", 0.875, 0.875, 0.3064], ["Ge", 0.0, 0.0, 0.2626], ["Ge", 0.25, 0.25, 0.2626], ["Ge", 0.0, 0.5, 0.2626], ["Ge", 0.25, 0.75, 0.2626], ["Ge", 0.5, 0.0, 0.2626], ["Ge", 0.75, 0.25, 0.2626], ["Ge", 0.5, 0.5, 0.2626], ["Ge", 0.75, 0.75, 0.2626], ["Ge", 0.125, 0.375, 0.2188], ["Ge", 0.375, 0.125, 0.2188], ["Ge", 0.125, 0.875, 0.2188], ["Ge", 0.375, 0.625, 0.2188], ["Ge", 0.625, 0.375, 0.2188], ["Ge", 0.875, 0.125, 0.2188], ["Ge", 0.625, 0.875, 0.2188], ["Ge", 0.875, 0.625, 0.2188], ["Ge", 0.0, 0.25, 0.1751], ["Ge", 0.25, 0.0, 0.1751], ["Ge", 0.0, 0.75, 0.1751], ["Ge", 0.25, 0.5, 0.1751], ["Ge", 0.5, 0.25, 0.1751], ["Ge", 0.75, 0.0, 0.1751], ["Ge", 0.5, 0.75, 0.1751], ["Ge", 0.75, 0.5, 0.1751], ["Ge", 0.125, 0.125, 0.1313], ["Ge", 0.375, 0.375, 0.1313], ["Ge", 0.125, 0.625, 0.1313], ["Ge", 0.375, 0.875, 0.1313], ["Ge", 0.625, 0.125, 0.1313], ["Ge", 0.875, 0.375, 0.1313], ["Ge", 0.625, 0.625, 0.1313], ["Ge", 0.875, 0.875, 0.1313], ["Ge", 0.9988, 0.9988, 0.0857], ["Ge", 0.247, 0.2566, 0.0905], ["Ge", 0.9926, 0.5069, 0.0868], ["Ge", 0.2527, 0.7501, 0.0853], ["Ge", 0.498, 0.9984, 0.0886], ["Ge", 0.7492, 0.2536, 0.0861], ["Ge", 0.4974, 0.4985, 0.085], ["Ge", 0.754, 0.7468, 0.0875], ["Ge", 0.1253, 0.3828, 0.0482], ["Ge", 0.3739, 0.1351, 0.0496], ["Ge", 0.1276, 0.8756, 0.0407], ["Ge", 0.3712, 0.6203, 0.0395], ["Ge", 0.6272, 0.3783, 0.0397], ["Ge", 0.8717, 0.1263, 0.0425], ["Ge", 0.6189, 0.8631, 0.0473], ["Ge", 0.8757, 0.6328, 0.0385], ["Ge", 0.0223, 0.2427, 0.0059], ["Ge", 0.2398, 0.0329, 0.0047], ["Ge", 0.018, 0.7439, 0.9931], ["Ge", 0.2182, 0.5159, 0.9982], ["Ge", 0.5053, 0.2334, 0.0011], ["Ge", 0.7165, 0.0124, 0.0074], ["Ge", 0.522, 0.7242, 0.9994], ["Ge", 0.7353, 0.5204, 0.9942], ["O", 0.7777, 0.4904, 0.6799], ["La", 0.7286, 0.8271, 0.6073], ["La", 0.5779, 0.7898, 0.5149], ["Al", 0.8203, 0.796, 0.7676], ["O", 0.947, 0.6293, 0.8723], ["O", 0.305, 0.0261, 0.9553], ["O", 0.7831, 0.2253, 0.9473], ["O", 0.2881, 0.5356, 0.6575], ["Al", 0.268, 0.4226, 0.6956], ["Al", 0.089, 0.8277, 0.5781], ["O", 0.8736, 0.3702, 0.4565], ["O", 0.2728, 0.1996, 0.4856], ["O", 0.5201, 0.5122, 0.6382], ["O", 0.8834, 0.8909, 0.4552], ["O", 0.2453, 0.4531, 0.95], ["Al", 0.0406, 0.064, 0.7284], ["O", 0.1063, 0.6168, 0.9788], ["O", 0.7596, 0.1274, 0.5776], ["O", 0.6158, 0.8376, 0.8836], ["O", 0.0058, 0.9243, 0.7075], ["O", 0.0939, 0.8332, 0.6336], ["O", 0.752, 0.7931, 0.817], ["O", 0.7049, 0.9205, 0.5392], ["O", 0.0309, 0.5, 0.6951], ["La", 0.0925, 0.6055, 0.6397], ["O", 0.3652, 0.4022, 0.4593], ["La", 0.1713, 0.9265, 0.9056], ["O", 0.6418, 0.3235, 0.7592], ["O", 0.7403, 0.9651, 0.9561], ["Al", 0.6118, 0.8484, 0.829], ["O", 0.9031, 0.7246, 0.6582], ["O", 0.4654, 0.636, 0.7123], ["Al", 0.6393, 0.1207, 0.8402], ["O", 0.9084, 0.3344, 0.8807], ["La", 0.0421, 0.6002, 0.7542], ["O", 0.0317, 0.9057, 0.8525], ["Al", 0.8784, 0.3377, 0.9333], ["O", 0.6447, 0.1122, 0.8944], ["O", 0.4719, 0.5009, 0.8912], ["O", 0.9926, 0.8064, 0.9447], ["O", 0.219, 0.8358, 0.794], ["O", 0.4117, 0.3589, 0.6999], ["O", 0.4355, 0.4362, 0.8028], ["O", 0.5072, 0.2007, 0.6313], ["O", 0.812, 0.4069, 0.5477], ["O", 0.3658, 0.9329, 0.8774], ["Al", 0.3741, 0.4705, 0.8515], ["La", 0.3819, 0.3665, 0.6158], ["O", 0.6863, 0.6647, 0.5628], ["O", 0.2313, 0.4662, 0.7459], ["O", 0.6264, 0.6232, 0.9761], ["La", 0.4312, 0.7168, 0.8863], ["O", 0.0122, 0.323, 0.9591], ["O", 0.2903, 0.5982, 0.8412], ["O", 0.2497, 0.8341, 0.5675], ["O", 0.062, 0.0346, 0.782], ["Al", 0.7723, 0.0888, 0.9242], ["La", 0.3431, 0.6613, 0.7713], ["Al", 0.8323, 0.1192, 0.6247], ["O", 0.7484, 0.2074, 0.4856], ["O", 0.5884, 0.0994, 0.992], ["O", 0.9642, 0.2428, 0.5348], ["O", 0.7769, 0.1461, 0.8176], ["La", 0.8577, 0.8165, 0.885], ["La", 0.2463, 0.9799, 0.5142], ["O", 0.9708, 0.7888, 0.7808], ["La", 0.8944, 0.6257, 0.5398], ["La", 0.5671, 0.8645, 0.704], ["Al", 0.6087, 0.1195, 0.6591], ["Al", 0.7952, 0.6445, 0.6866], ["Al", 0.3268, 0.2567, 0.5334], ["O", 0.308, 0.1225, 0.5615], ["O", 0.1327, 0.1418, 0.9864], ["O", 0.1861, 0.694, 0.719], ["Al", 0.5719, 0.3577, 0.8058], ["O", 0.9796, 0.456, 0.607], ["O", 0.237, 0.7358, 0.9097], ["O", 0.7625, 0.703, 0.4843], ["O", 0.0853, 0.989, 0.5644], ["O", 0.0635, 0.025, 0.479], ["O", 0.2617, 0.3706, 0.8651], ["Al", 0.0741, 0.8857, 0.8005], ["O", 0.8828, 0.9749, 0.6325], ["O", 0.5075, 0.0201, 0.4913], ["O", 0.3906, 0.7665, 0.6442], ["O", 0.6212, 0.9753, 0.6397], ["O", 0.3122, 0.9878, 0.6359], ["O", 0.8835, 0.0308, 0.895], ["Al", 0.9368, 0.3332, 0.5788], ["La", 0.5053, 0.9836, 0.9271], ["La", 0.8621, 0.4796, 0.835], ["O", 0.6681, 0.4322, 0.8406], ["O", 0.5655, 0.09, 0.71], ["O", 0.0259, 0.4251, 0.7978], ["La", 0.5882, 0.4607, 0.7071], ["O", 0.2222, 0.7248, 0.4822], ["O", 0.3884, 0.9287, 0.734], ["La", 0.2275, 0.8749, 0.6939], ["O", 0.2181, 0.305, 0.6619], ["O", 0.476, 0.2921, 0.5458], ["O", 0.1667, 0.0846, 0.6972], ["O", 0.9383, 0.18, 0.7268], ["La", 0.5834, 0.4865, 0.557], ["O", 0.6715, 0.7221, 0.6683], ["O", 0.929, 0.8183, 0.5628], ["O", 0.9517, 0.2208, 0.6185], ["O", 0.3726, 0.8795, 0.4512], ["O", 0.4554, 0.2567, 0.9497], ["O", 0.8178, 0.6584, 0.7406], ["O", 0.5394, 0.2388, 0.8392], ["La", 0.2354, 0.5626, 0.5295], ["La", 0.3646, 0.1549, 0.7053], ["La", 0.7441, 0.1232, 0.7467], ["O", 0.2411, 0.3643, 0.5575], ["La", 0.5601, 0.0907, 0.5618], ["O", 0.4838, 0.8877, 0.5702], ["Al", 0.8496, 0.3079, 0.5082], ["O", 0.5361, 0.5635, 0.4874], ["O", 0.7835, 0.461, 0.9458], ["O", 0.0253, 0.531, 0.4903], ["La", 0.1342, 0.5802, 0.8974], ["La", 0.9722, 0.1316, 0.8447], ["O", 0.4658, 0.7987, 0.957], ["O", 0.4831, 0.7738, 0.8123], ["La", 0.1627, 0.1155, 0.6164], ["O", 0.1538, 0.131, 0.8797], ["Al", 0.3633, 0.8684, 0.6037], ["Al", 0.9621, 0.8696, 0.6606], ["La", 0.6041, 0.3513, 0.9032], ["La", 0.2418, 0.2532, 0.925], ["La", 0.2132, 0.3267, 0.7954], ["Al", 0.4221, 0.6221, 0.6587], ["O", 0.0916, 0.6623, 0.569], ["O", 0.5802, 0.9972, 0.8155], ["O", 0.3137, 0.1672, 0.7731], ["O", 0.4021, 0.5517, 0.566], ["La", 0.8939, 0.0117, 0.5322], ["O", 0.7505, 0.1827, 0.6656], ["La", 0.3628, 0.9838, 0.8043], ["La", 0.9235, 0.3451, 0.6791], ["O", 0.7431, 0.9084, 0.7411]]}, "structure_after_r2scan": {"lattice_angstrom": [[11.361, 0.0, 0.0], [0.0, 11.361, 0.0], [0.0, 0.0, 32.446]], "sites_fractional": [["Ge", 0.9922, 0.9769, 0.4332], ["Ge", 0.2814, 0.2681, 0.438], ["Ge", 0.9828, 0.4797, 0.4392], ["Ge", 0.2704, 0.7684, 0.4334], ["Ge", 0.4826, 0.989, 0.4392], ["Ge", 0.7683, 0.2515, 0.4308], ["Ge", 0.4876, 0.4831, 0.4393], ["Ge", 0.7772, 0.7698, 0.4357], ["Ge", 0.1274, 0.3706, 0.3975], ["Ge", 0.3798, 0.1264, 0.3933], ["Ge", 0.1295, 0.8707, 0.3901], ["Ge", 0.3818, 0.6226, 0.3942], ["Ge", 0.6225, 0.3724, 0.3946], ["Ge", 0.8855, 0.1191, 0.3902], ["Ge", 0.6259, 0.877, 0.3965], ["Ge", 0.8788, 0.6225, 0.3939], ["Ge", 0.0056, 0.2528, 0.3496], ["Ge", 0.2512, 0.0038, 0.3493], ["Ge", 0.001, 0.7462, 0.3488], ["Ge", 0.2489, 0.4999, 0.3517], ["Ge", 0.5023, 0.2491, 0.3491], ["Ge", 0.7481, 0.9989, 0.35], ["Ge", 0.5032, 0.7516, 0.3506], ["Ge", 0.7487, 0.5, 0.3507], ["Ge", 0.125, 0.125, 0.3064], ["Ge", 0.375, 0.375, 0.3064], ["Ge", 0.125, 0.625, 0.3064], ["Ge", 0.375, 0.875, 0.3064], ["Ge", 0.625, 0.125, 0.3064], ["Ge", 0.875, 0.375, 0.3064], ["Ge", 0.625, 0.625, 0.3064], ["Ge", 0.875, 0.875, 0.3064], ["Ge", 0.0, 0.0, 0.2626], ["Ge", 0.25, 0.25, 0.2626], ["Ge", 0.0, 0.5, 0.2626], ["Ge", 0.25, 0.75, 0.2626], ["Ge", 0.5, 0.0, 0.2626], ["Ge", 0.75, 0.25, 0.2626], ["Ge", 0.5, 0.5, 0.2626], ["Ge", 0.75, 0.75, 0.2626], ["Ge", 0.125, 0.375, 0.2188], ["Ge", 0.375, 0.125, 0.2188], ["Ge", 0.125, 0.875, 0.2188], ["Ge", 0.375, 0.625, 0.2188], ["Ge", 0.625, 0.375, 0.2188], ["Ge", 0.875, 0.125, 0.2188], ["Ge", 0.625, 0.875, 0.2188], ["Ge", 0.875, 0.625, 0.2188], ["Ge", 0.0, 0.25, 0.1751], ["Ge", 0.25, 0.0, 0.1751], ["Ge", 0.0, 0.75, 0.1751], ["Ge", 0.25, 0.5, 0.1751], ["Ge", 0.5, 0.25, 0.1751], ["Ge", 0.75, 0.0, 0.1751], ["Ge", 0.5, 0.75, 0.1751], ["Ge", 0.75, 0.5, 0.1751], ["Ge", 0.125, 0.125, 0.1313], ["Ge", 0.375, 0.375, 0.1313], ["Ge", 0.125, 0.625, 0.1313], ["Ge", 0.375, 0.875, 0.1313], ["Ge", 0.625, 0.125, 0.1313], ["Ge", 0.875, 0.375, 0.1313], ["Ge", 0.625, 0.625, 0.1313], ["Ge", 0.875, 0.875, 0.1313], ["Ge", 0.9983, 0.9992, 0.0864], ["Ge", 0.2463, 0.2561, 0.0906], ["Ge", 0.9926, 0.5067, 0.0877], ["Ge", 0.2522, 0.7494, 0.0864], ["Ge", 0.4967, 1.0, 0.0892], ["Ge", 0.749, 0.252, 0.0866], ["Ge", 0.4966, 0.4968, 0.0859], ["Ge", 0.7531, 0.7467, 0.0885], ["Ge", 0.1213, 0.3802, 0.0485], ["Ge", 0.3719, 0.1341, 0.0491], ["Ge", 0.1267, 0.874, 0.0423], ["Ge", 0.3677, 0.6171, 0.041], ["Ge", 0.6229, 0.3734, 0.0408], ["Ge", 0.8694, 0.1241, 0.0424], ["Ge", 0.6161, 0.862, 0.049], ["Ge", 0.8738, 0.6312, 0.04], ["Ge", 0.0182, 0.2411, 0.0057], ["Ge", 0.2356, 0.0306, 0.0059], ["Ge", 0.0187, 0.74, 0.996], ["Ge", 0.2147, 0.5116, 0.9989], ["Ge", 0.5068, 0.2264, 0.0005], ["Ge", 0.7154, 0.0063, 0.0086], ["Ge", 0.5165, 0.7244, 0.0021], ["Ge", 0.7282, 0.5196, 0.9984], ["O", 0.7658, 0.4623, 0.6879], ["La", 0.7126, 0.8001, 0.6076], ["La", 0.5418, 0.7582, 0.5166], ["Al", 0.8094, 0.7709, 0.7722], ["O", 0.9343, 0.6234, 0.8817], ["O", 0.2972, 0.0194, 0.9563], ["O", 0.7753, 0.2185, 0.9533], ["O", 0.2556, 0.5145, 0.6548], ["Al", 0.216, 0.408, 0.6956], ["Al", 0.0536, 0.8064, 0.5792], ["O", 0.8717, 0.3647, 0.4559], ["O", 0.2615, 0.1968, 0.4853], ["O", 0.4848, 0.4862, 0.6325], ["O", 0.8716, 0.8885, 0.4533], ["O", 0.2407, 0.4453, 0.9516], ["Al", 0.0259, 0.0365, 0.7314], ["O", 0.1021, 0.6116, 0.9811], ["O", 0.743, 0.0979, 0.5788], ["O", 0.6105, 0.8292, 0.8871], ["O", 0.9947, 0.8965, 0.7109], ["O", 0.0643, 0.806, 0.6346], ["O", 0.7471, 0.7723, 0.8224], ["O", 0.6669, 0.8948, 0.5444], ["O", 0.0524, 0.4473, 0.6955], ["La", 0.0576, 0.5761, 0.6372], ["O", 0.3663, 0.3918, 0.4558], ["La", 0.1647, 0.9154, 0.9058], ["O", 0.6074, 0.2908, 0.7548], ["O", 0.738, 0.9588, 0.9575], ["Al", 0.6071, 0.8318, 0.8324], ["O", 0.8932, 0.6903, 0.6683], ["O", 0.4454, 0.6066, 0.7092], ["Al", 0.6351, 0.1043, 0.8412], ["O", 0.8591, 0.3356, 0.8833], ["La", 0.0298, 0.5752, 0.7537], ["O", 0.0134, 0.8914, 0.856], ["Al", 0.8639, 0.3344, 0.9366], ["O", 0.6466, 0.1033, 0.8953], ["O", 0.4763, 0.4901, 0.8914], ["O", 0.9894, 0.8108, 0.9499], ["O", 0.2069, 0.8182, 0.8049], ["O", 0.3694, 0.3441, 0.699], ["O", 0.422, 0.4145, 0.804], ["O", 0.477, 0.1752, 0.638], ["O", 0.7939, 0.388, 0.5464], ["O", 0.362, 0.9239, 0.8794], ["Al", 0.374, 0.4582, 0.8533], ["La", 0.3484, 0.3296, 0.6188], ["O", 0.6727, 0.6399, 0.562], ["O", 0.2166, 0.4511, 0.7496], ["O", 0.6237, 0.6255, 0.9805], ["La", 0.4228, 0.7044, 0.8884], ["O", 0.0041, 0.3169, 0.9581], ["O", 0.2891, 0.5843, 0.8438], ["O", 0.2117, 0.7972, 0.5672], ["O", 0.0445, 0.0096, 0.7849], ["Al", 0.7709, 0.086, 0.927], ["La", 0.3327, 0.6508, 0.7726], ["Al", 0.8065, 0.0863, 0.6275], ["O", 0.7503, 0.1936, 0.4814], ["O", 0.5849, 0.0897, 0.9946], ["O", 0.9476, 0.2246, 0.537], ["O", 0.7694, 0.1266, 0.8163], ["La", 0.8472, 0.8112, 0.892], ["La", 0.2245, 0.97, 0.5197], ["O", 0.9615, 0.7605, 0.7843], ["La", 0.864, 0.6085, 0.5338], ["La", 0.5491, 0.8287, 0.7051], ["Al", 0.5794, 0.0841, 0.6611], ["Al", 0.7756, 0.6167, 0.6934], ["Al", 0.3058, 0.2588, 0.5332], ["O", 0.26, 0.138, 0.5653], ["O", 0.1291, 0.1398, 0.9882], ["O", 0.1735, 0.6768, 0.7239], ["Al", 0.5577, 0.3357, 0.8035], ["O", 0.9448, 0.421, 0.6128], ["O", 0.2277, 0.7239, 0.911], ["O", 0.7418, 0.7059, 0.4823], ["O", 0.0573, 0.9654, 0.565], ["O", 0.0491, 0.0168, 0.4806], ["O", 0.261, 0.3608, 0.8687], ["Al", 0.0599, 0.8628, 0.805], ["O", 0.8565, 0.9436, 0.6391], ["O", 0.5113, 0.034, 0.4886], ["O", 0.3704, 0.7406, 0.6401], ["O", 0.5907, 0.9462, 0.6371], ["O", 0.2793, 0.9584, 0.6325], ["O", 0.886, 0.0316, 0.8994], ["Al", 0.9038, 0.3054, 0.581], ["La", 0.5012, 0.9764, 0.9278], ["La", 0.8452, 0.4917, 0.8369], ["O", 0.6585, 0.4186, 0.8335], ["O", 0.5369, 0.048, 0.7117], ["O", 0.0212, 0.4297, 0.8081], ["La", 0.5593, 0.4282, 0.7032], ["O", 0.2095, 0.7395, 0.4811], ["O", 0.3709, 0.8615, 0.7391], ["La", 0.2121, 0.8502, 0.6926], ["O", 0.186, 0.2736, 0.6609], ["O", 0.4568, 0.2738, 0.5489], ["O", 0.1543, 0.058, 0.7014], ["O", 0.9199, 0.1485, 0.7268], ["La", 0.5555, 0.4693, 0.5566], ["O", 0.6579, 0.6894, 0.6701], ["O", 0.8966, 0.8014, 0.563], ["O", 0.9229, 0.1902, 0.6207], ["O", 0.3772, 0.8741, 0.4536], ["O", 0.4591, 0.2458, 0.9492], ["O", 0.7995, 0.6315, 0.7472], ["O", 0.535, 0.2217, 0.8398], ["La", 0.2207, 0.5866, 0.5311], ["La", 0.3436, 0.1436, 0.708], ["La", 0.7225, 0.0908, 0.7469], ["O", 0.2481, 0.3898, 0.5535], ["La", 0.5402, 0.0666, 0.5615], ["O", 0.4205, 0.893, 0.5598], ["Al", 0.8441, 0.2951, 0.5066], ["O", 0.5513, 0.5354, 0.4837], ["O", 0.7748, 0.4582, 0.9512], ["O", 0.0192, 0.5325, 0.4874], ["La", 0.1282, 0.5662, 0.8962], ["La", 0.9636, 0.118, 0.8447], ["O", 0.4585, 0.7937, 0.9592], ["O", 0.4794, 0.7558, 0.8165], ["La", 0.1299, 0.092, 0.6209], ["O", 0.1483, 0.1243, 0.8799], ["Al", 0.3305, 0.8412, 0.6005], ["Al", 0.9411, 0.8397, 0.666], ["La", 0.6114, 0.3396, 0.8996], ["La", 0.2411, 0.2417, 0.9257], ["La", 0.2101, 0.3156, 0.7996], ["Al", 0.3919, 0.5958, 0.6569], ["O", 0.0495, 0.64, 0.5692], ["O", 0.5754, 0.9796, 0.8173], ["O", 0.3001, 0.1465, 0.7764], ["O", 0.4151, 0.61, 0.5504], ["La", 0.8671, 0.9914, 0.5306], ["O", 0.721, 0.1488, 0.6675], ["La", 0.356, 0.9611, 0.8056], ["La", 0.907, 0.314, 0.6809], ["O", 0.7278, 0.8771, 0.7439]]}, "definitions": "The barrier for holes is the channel's valence edge less the insulator's, and that for electrons is the insulator's conduction edge less the channel's. By our own rule, the glass's valence edge passes over one filled level for every 20 anions, which in oxides usually puts it 0.2 to 0.7 eV under the highest, and with nitrogen can put it further. Its conduction edge passes over up to as many empty levels that are spread over fewer than ten atoms.", "run_times": ["r²SCAN and HSE06 on the channel's crystal in our DFT code (8 atoms): 44 s on 16 vCPUs (Intel Xeon).", "melt, quench and vibrations of the glass with PET-MAD, 6 runs (100 atoms): 806 to 864 s each on 4 vCPUs (Intel Xeon).", "r²SCAN relaxation of the glass in our DFT code, 6 runs (100 atoms): 93 to 363 s each on 16 vCPUs (AMD EPYC, Intel Xeon).", "levels of the glass in our DFT code, once with HSE06 and twice with dielectric-dependent PBE0, 6 runs (100 atoms): 216 to 385 s each on 16 vCPUs (AMD EPYC).", "melt and quench of the insulator on the channel with PET-MAD, 10 runs (229 atoms): 502 to 1,513 s each on 16 vCPUs (AMD EPYC, Intel Xeon).", "r²SCAN relaxation of the stack in our DFT code, 10 runs (229 atoms): 319 to 1,309 s each on 16 vCPUs (AMD EPYC, Intel Xeon)."]}